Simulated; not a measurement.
{"formula": "CaY2S3", "space_group": "Immm", "property": "Bader charges", "method": {"name": "r²SCAN, with Bader's analysis of the density", "program": "our DFT code", "known_error": "In our tests on over 100 crystals, our DFT code's and VASP's mean charges of an element differed by 0.01 e in the median, and by about 0.3 e at most, in perchlorates, where our DFT code's match a calculation with all the electrons."}, "notes": ["A Bader charge is not an oxidation state: in a salt it's usually smaller, and in an alloy it also counts how the atoms share the space.", "Our own script averages the atoms' charges, and gives any maximum of the density on a bond between two like atoms of a non-metal or metalloid to those atoms.", "Electrons between the atoms, as in an electride, count as an atom's unless the density has a maximum there."], "structure": {"cell": {"a": 3.92, "b": 5.563, "c": 11.849}, "sites": [["Ca", "2a", 0, 0, 0], ["Y", "4i", 0, 0, 0.3352], ["S", "2d", 0.5, 0, 0.5], ["S", "4j", 0.5, 0, 0.1679]], "relaxed_in": "r²SCAN", "starting_structure": "a calculated one from the Alexandria database"}, "values": {"mean_charges_e": {"Ca": 1.42, "Y": 1.77, "S": -1.66}, "mean_basin_volumes_Å3": {"Ca": 12.8, "Y": 15.5, "S": 28.5}}, "ground_state": {"method": "r²SCAN", "program": "our DFT code", "energy_above_hull_meV_per_atom": 17, "magnetic_order": "none"}, "notes_on_the_results": {"notes": ["The remaining notes are on the crystal's structure and ground state.", "The crystal lies 17 meV per atom above another structure of this formula, one built by analogy with a form of CaSm₂S₃, in space group P-3m1."]}, "run_times": {"this_property": ["Our DFT code, r²SCAN single point with Bader charges (6 atoms, 648 k-points): 15 s on 4 vCPUs (AMD EPYC)."]}}